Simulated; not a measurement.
{"formula": "Hf(AsO4)F", "space_group": "C2/m", "property": "band gap's change with temperature", "method": {"name": "the non-adiabatic theory of Allen, Heine and Cardona, with r²SCAN's electrons and harmonic phonons from displaced atoms in a supercell, and a learned potential's thermal expansion", "program": "VASP 6.6.1, with our DFT code for the Born charges, the electronic permittivity and the expansion's effect on the gap; UPET 0.3.1 for the learned potentials; phonopy 4.13.0 to test the phonons; and our own scripts for the force constants, the longest polar waves, Fröhlich's estimate and the expansion", "known_error": "In our tests on tetrahedral group IV, III–V and II–VI semiconductors, 12 slopes near 300 K were typically 12% off measurement, mostly too gentle, and 15 zero-point shifts 40% off (most against the values in Miglio et al., arXiv:2011.12765), mostly too large in size, but other crystals may err far more: in LiH the method missed nearly all of the gap's measured fall from 0 to 300 K."}, "notes": ["Each shift, and each change of the cell, is from the static crystal, whose atoms are at rest. A band edge's shift is positive upward in energy. The edges' wave vectors are the ground state's, and a real or warm crystal may order its valleys otherwise. Excitons, spin–orbit coupling and the phonons' anharmonicity are left out.", "The thermal expansion is by the quasi-harmonic approximation to first order, in the learned potential PET-OMAD, on a structure that the potential relaxed and DFT didn't. Its strains are put on the cell that is given, and DFT gives their effect on the gap.", "Such potentials' expansions are typically 10 to 20% off measurement, and sometimes far more, and they often err on which axis expands more.", "The phonons were calculated in one supercell, of 56 atoms and with one wave vector for its electrons, and interpolated to a mesh of 14×14×14, with a correction for longer polar waves.", "A broadening of the levels by 20 meV leaves the polar phonons' part of the slope unsure by about 20%, and usually too steep.", "With Hf, spin–orbit coupling can change an edge and its shift.", "Fröhlich's binding, αħω, is what the field of the polar phonons alone would give a carrier at its band edge, and is only for comparison. Its mass is the square of the mean of √m over directions and over the edge's bands, a polar phonon's energy from the edge.", "A band edge's k is in the reciprocal vectors of the cell that is given.", "The gap at 300 K is the ground state's gap without spin–orbit coupling plus the shift, so it has that gap's error.", "The remaining notes are on the crystal's structure and ground state.", "The gap in r²SCAN is typically 20 to 30% too narrow, by our tests."], "caution": "Some of these results are doubtful; see the notes after them.", "structure": {"cell": {"a": 8.796, "b": 6.658, "c": 6.416, "beta": 107.49}, "sites": [["Hf", "4i", 0.2153, 0, 0.1179], ["As", "4i", 0.3503, 0, 0.7064], ["O", "4i", 0.2308, 0, 0.4533], ["O", "4i", 0.4565, 0, 0.2644], ["O", "8j", 0.1962, 0.3142, 0.1401], ["F", "4i", 0.0239, 0, 0.8335]], "relaxed_in": "r²SCAN", "starting_structure": "a calculated one from the Alexandria database"}, "values": {"slope_at_300_K_meV_per_K": -1.85, "zero_point_shift_meV": -981, "shift_at_300_K_meV": -1311, "change_from_0_to_300_K_meV": -330, "band_gap_at_300_K_in_r²SCAN_eV": 4.19, "by_vibrations_at_a_fixed_lattice": {"slope_at_300_K_meV_per_K": -1.77, "zero_point_shift_meV": -940, "shift_at_300_K_meV": -1262}, "by_thermal_expansion": {"slope_at_300_K_meV_per_K": -0.08, "zero_point_shift_meV": -41, "shift_at_300_K_meV": -50}, "valence_edge_at_a_fixed_lattice": {"at": "a point near k = (0.33, 0.58, −0.13)", "slope_at_300_K_meV_per_K": 0.95, "zero_point_shift_meV": 471, "shift_at_300_K_meV": 656}, "conduction_edge_at_a_fixed_lattice": {"at": "Γ", "slope_at_300_K_meV_per_K": -0.81, "zero_point_shift_meV": -469, "shift_at_300_K_meV": -605}, "frohlich_coupling": {"hole": 8.4, "electron": 3.8}, "frohlich_binding_meV": {"hole": 541, "electron": 240}, "frohlich_mass_m_e": {"hole": 7.2, "electron": 1.5}, "mean_electronic_permittivity": 3.4, "mean_static_permittivity": 11.0, "mean_polar_phonon_meV": 64, "mean_phonon_meV": 49, "rms_displacement_along_one_axis_pm": {"O": {"0 K": 5.8, "300 K": 9.1}, "F": {"0 K": 6.1, "300 K": 10.1}, "As": {"0 K": 3.2, "300 K": 5.9}, "Hf": {"0 K": 2.8, "300 K": 6.0}}, "volume_change_in_a_learned_potential_percent": {"0 K": 0.65, "300 K": 0.87}, "axes_change_at_300_K_in_a_learned_potential_percent": {"a": 0.32, "b": 0.25, "c": 0.46}}, "ground_state": {"method": "r²SCAN", "program": "our DFT code", "energy_above_hull_meV_per_atom": 0, "band_gap_eV": 5.5, "band_gap_with_spin_orbit_eV": 5.49, "magnetic_order": "none"}, "notes_on_the_results": {"notes": ["Relaxed again for the vibrations, in the same cell, the atoms move by up to 0.01 Å.", "A second learned potential, PET-MAD, gives its own expansion, likewise of a structure that it relaxed, which moves the gap by −39 meV at 0 K and −48 meV at 300 K, with a slope of −0.072 meV/K.", "Halving that mesh moves the shifts at 0 and 300 K by 8 and 10 meV, and the slope by 0.01 meV/K.", "A hole couples so strongly that it may well trap itself, which this theory leaves out.", "Another valley lies close to the conduction edge, and may shift differently.", "In VASP's runs for the vibrations, the gap between the wave vectors of the ground state's edges is 5.38 eV before any shift."]}, "run_times": {"this_property": ["Our DFT code, r²SCAN single point (14 atoms, 48 k-points): 8 s on 4 vCPUs (AMD EPYC).", "Our DFT code, r²SCAN single point, 7 runs (14 atoms, 245 k-points): 5 to 10 s each on 16 vCPUs, summing to 57 s.", "Our DFT code, r²SCAN DFPT permittivity and Born charges with their ground state (14 atoms, 48 k-points, further k-points of its own for the field's response): 14 s on 16 vCPUs (AMD EPYC).", "The learned potential PET-OMAD, relaxation, and quasi-harmonic phonons in supercells (14-atom unit cell): 2.6 min on 4 vCPUs (AMD EPYC).", "Our DFT code, r²SCAN single point with band energies, 7 runs (14 atoms, 48 k-points, bands at 82 k-points): 7 to 10 s each on 16 vCPUs (AMD EPYC), summing to 60 s.", "Our DFT code, r²SCAN single point with band energies, 4 runs (14 atoms, 48 k-points): from 9 s (bands at 1 k-point) to 13 s (bands at 20 k-points) on 4 vCPUs (AMD EPYC), summing to 46 s.", "The learned potential PET-MAD, relaxation, and quasi-harmonic phonons in supercells (14-atom unit cell): 5.4 min on 4 vCPUs (AMD EPYC)."]}}